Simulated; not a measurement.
{"formula": "Ag2Ti2P2S11", "space_group": "Pnma", "property": "orbital make-up of the electronic states", "method": {"name": "r²SCAN+rVV10, with Löwdin's projections of the states", "program": "our DFT code", "known_error": "In our tests on 61 crystals, our DFT code and VASP agreed within 0.05 eV on a centre and 1 point on a share nine times in ten, but another choice of orbitals often changes a share by 10 to 60% of itself, and typically moves a centre by 0.1 eV, or by 0.3 for an early metal's d and 0.7 for a metal's p."}, "notes": ["Our DFT code projects the states on free atoms' orbitals, made orthogonal by Löwdin's method, and our own script averages over energy, so counts and shares are approximate.", "A shell's centre is the mean energy of the middle 80% of its filled states, over all its element's atoms, and its marks are the means around their 10% and 90% points. Its count includes its share of the bonds, so a formally empty shell has one too.", "Energies are from the valence-band top, and states are counted down to −12 eV, or −17 for Ti 3d, P 3p and S 3p. A shell may have gaps between its marks, so its centre is a mean and needn't be a level. Weight in a distant band can pull a mark far out, and the centre too.", "The shares of the highest filled and the lowest empty state are means over any states that are degenerate with them. Those within 0.3 eV can differ, since a flatter band nearby can outweigh that state.", "The rest of the states lies in shells that aren't named, such as most elements' outer s, or in no orbital, as between the atoms. Most metals' empty p shells aren't projected on, so their neighbours' counts and shares take in part of that weight.", "The remaining notes are on the crystal's structure and ground state.", "r²SCAN+rVV10 puts Cu's and Ag's filled d levels too high, so such a compound's gap is typically 0.6 to 1.1 eV too narrow, and can close."], "values": {"filled_shells": {"Ag 4d": {"electrons_per_atom": 9.9, "centre_eV": -2.99, "lower_mark_eV": -4.1, "upper_mark_eV": -1.5}, "Ti 3d": {"electrons_per_atom": 2.7, "centre_eV": -2.87, "lower_mark_eV": null, "upper_mark_eV": -1.2}, "P 3p": {"electrons_per_atom": 2.8, "centre_eV": null, "lower_mark_eV": null, "upper_mark_eV": -3.9}, "S 3p": {"electrons_per_atom": 4.5, "centre_eV": -3.24, "lower_mark_eV": -6.5, "upper_mark_eV": -1.0}}, "shares_within_0.3_eV_of_the_valence_band_top_percent": {"S 3p": 79, "Ag 4d": 15, "Ti 3d": 3, "the rest": 2}, "shares_within_0.3_eV_of_the_conduction_band_bottom_percent": {"Ti 3d": 77, "S 3p": 17, "the rest": 5}, "shares_of_the_highest_filled_state_percent": {"S 3p": 82, "Ag 4d": 15, "Ti 3d": 2, "the rest": 1}, "shares_of_the_lowest_empty_state_percent": {"Ti 3d": 79, "S 3p": 15, "the rest": 6}}, "structure": {"cell": {"a": 8.496, "b": 6.83, "c": 24.084}, "sites": [["Ag", "4c", 0.0997, 0.25, 0.1942], ["Ag", "4c", 0.1082, 0.25, 0.6928], ["Ti", "8d", 0.2446, 0.5044, 0.9218], ["P", "4c", 0.0012, 0.25, 0.847], ["P", "4c", 0.4954, 0.25, 0.1509], ["S", "4c", 0.1404, 0.25, 0.4842], ["S", "4c", 0.2394, 0.25, 0.343], ["S", "4c", 0.2448, 0.25, 0.8453], ["S", "4c", 0.259, 0.25, 0.9848], ["S", "4c", 0.3799, 0.25, 0.4824], ["S", "4c", 0.3872, 0.25, 0.2254], ["S", "4c", 0.3945, 0.25, 0.7272], ["S", "8d", 0.0399, 0.5035, 0.1068], ["S", "8d", 0.043, 0.0037, 0.6075]], "relaxed_in": "r²SCAN+rVV10", "starting_structure": "a calculated one from the Materials Project"}, "ground_state": {"method": "r²SCAN+rVV10", "program": "our DFT code", "energy_above_hull_meV_per_atom": 0, "magnetic_order": "none"}, "notes_on_the_results": {"notes": ["Part of P 3p lies far down, among the s bands, which pull its lower mark down to −13.7 eV, and can pull its centre too, which comes out at −8.31 eV, so neither is given as a value.", "Part of Ti 3d lies far down, among the s bands, which pull its lower mark down to −8.2 eV, so that isn't given as a value."]}, "run_times": {"this_property": ["Our DFT code, r²SCAN+rVV10 single point with density of states (68 atoms, 60 k-points, 168-point k-mesh for the density of states): 6.9 min on 16 vCPUs (AMD EPYC)."]}}